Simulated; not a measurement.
{"formula": "Ba3DyPu2O9", "space_group": "P-3m1", "property": "band gap", "method": {"name": "HSE06, without phonons or spin–orbit coupling", "program": "our DFT code", "known_error": "We have no test on such magnets, and in our tests on four magnetic dioxides of actinides HSE06 missed the measured gap by 0.3 eV on average."}, "notes": ["Whether the gap is direct is judged in the zone of the magnetic cell, which is twice as large as the crystal's primitive cell and folds its bands.", "Real 4f levels can lie within the gap, and absorb light below it.", "HSE06 with spin–orbit coupling isn't set up here for magnets.", "Spin–orbit coupling, which is left out, splits a partly filled f shell, and may change this gap markedly.", "The remaining notes are on the crystal's structure and ground state.", "Dy is calculated as trivalent, with its 4f electrons held in the core, so their moment and levels are left out. Its PAW file is pslibrary's, regenerated with an added f projector that was set by agreement with VASP.", "A partly filled 5f shell has several states in r²SCAN, and a calculation can end in one that is up to 0.1 eV per atom above the lowest, with another gap and another ranking of the magnetic orders.", "r²SCAN can give a metal moments that are too large, or that the real one lacks, and can choose the wrong order."], "caution": "Some of these results are doubtful; see the notes after them.", "values": {"band_gap_eV": 1.14, "gap_type": "indirect", "least_direct_gap_eV": 2.43, "band_gap_with_spin_orbit_eV": null}, "structure": {"cell": {"a": 6.17, "c": 7.563}, "sites": [["Ba", "1a", 0, 0, 0], ["Ba", "2d", "1/3", "2/3", 0.3422], ["Dy", "1b", 0, 0, 0.5], ["Pu", "2d", "1/3", "2/3", 0.8327], ["O", "3e", 0.5, 0, 0], ["O", "6i", 0.1703, 0.8297, 0.6699]], "relaxed_in": "r²SCAN", "starting_structure": "a calculated one from the Alexandria database"}, "ground_state": {"method": "r²SCAN", "program": "our DFT code", "energy_above_hull_meV_per_atom": 23, "band_gap_eV": 0.0, "magnetic_order_without_4f_moments": "antiferromagnetic"}, "notes_on_the_results": {"notes": ["HSE06's state is the lower of two that were found with the d or f orbitals filled differently, by 12 meV per atom.", "The structure was relaxed as a metal's, since r²SCAN leaves it no gap.", "The remaining notes are on the crystal's structure and ground state.", "The ground state's moments on plutonium are the spins alone, without the orbital moments that spin–orbit coupling brings. The real moments on plutonium, and their order, may be quite different, or they may vanish.", "The ground state's Fermi level lies less than 0.1 eV above a gap of about 0.7 eV, with 2 electrons between them for every 30 atoms, and less than 0.1 eV below a gap of about 0.7 eV, with 2 holes between them for every 30 atoms. r²SCAN puts the filled 5f levels of plutonium too high and the empty ones too low, which can close a gap. Such salts are usually insulators, so the real crystal may well have a gap."]}, "run_times": {"this_property": ["Our DFT code, HSE06 single point with band energies, 2 runs (30 atoms, 36 k-points, bands at 7 k-points, spin-polarised): 23 min to 5.6 h each on 32 vCPUs (AMD EPYC).", "Our DFT code, PBEsol+U single point, 2 runs (30 atoms, 9 k-points, spin-polarised): 18 to 46 s each on 4 vCPUs (AMD EPYC).", "Our DFT code, PBEsol+U single point (30 atoms, 9 k-points, spin-polarised): 36 s on 16 vCPUs (AMD EPYC).", "Our DFT code, PBEsol+U search for the lowest filling of the orbitals (30 atoms, 9 k-points, spin-polarised, light settings): 12 min on 4 vCPUs (AMD EPYC).", "Together these used 193 vCPU-hours."]}}